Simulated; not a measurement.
{"formula": "In2O3", "space_group": "R-3c", "property": "elastic stiffness", "method": {"name": "r²SCAN, from the stresses under strains of about 1% with the atoms relaxed, at 0 K", "program": "dft", "known_error": "In our tests of r²SCAN on semiconductors and insulators without moments, the bulk modulus was typically 6% from the measured one (167 crystals), and the shear modulus 4%, mostly too high (57)."}, "notes": ["The constants are the independent ones, in Voigt's notation, with x along a and y in the plane of a and b.", "The first three moduli are a polycrystal's, as Hill's means of Reuss's and Voigt's bounds, and they give the sound speeds and the Debye temperature. The hydrostatic bulk modulus is a single crystal's, in the limit of zero pressure. The minimum conductivity is Cahill's estimate of what vibrations alone would carry in the same solid fully disordered, at high temperature, and isn't the crystal's.", "An elastically stable crystal can still have unstable vibrations.", "The remaining notes are on the crystal's structure and ground state.", "The measured crystal that matches it was made under high pressure, and may be only metastable at normal pressure.", "A real form can lie above another if it is made at high pressure or temperature. DFT can also misrank two forms, as r²SCAN puts rutile above anatase, and hcp Co above bcc.", "The gap of an oxide of Zn, Cd, In or tetravalent Sn in r²SCAN is often half the real one."], "caution": "The crystal's structure or ground state is in some doubt; see the notes after the results.", "values": {"bulk_modulus_GPa": 176, "shear_modulus_GPa": 68.5, "young_modulus_GPa": 182, "poisson_ratio": 0.33, "elastically_stable": true, "elastic_constants_GPa": {"C11": 299, "C12": 158, "C13": 119, "C33": 226, "C44": 66.4, "C14": 8.3}, "density_g_per_cm3": 7.23, "hydrostatic_bulk_modulus_GPa": 173, "bulk_modulus_bounds_GPa": [173, 180], "shear_modulus_bounds_GPa": [67.8, 69.2], "universal_anisotropy_index": 0.14, "bulk_over_shear_modulus": 2.58, "young_moduli_along_x_y_z_GPa": [196, 196, 164], "linear_compressibilities_along_x_y_z_per_TPa": [1.43, 1.43, 2.91], "longitudinal_sound_speed_km_per_s": 6.08, "transverse_sound_speed_km_per_s": 3.08, "mean_sound_speed_km_per_s": 3.45, "debye_temperature_K": 440, "minimum_lattice_thermal_conductivity_W_per_m_K": 1.2}, "measured": ["The measured bulk modulus is 176 ± 7 GPa, at room temperature, by x-ray diffraction under pressure, on a powder (García-Domene et al., Journal of Physical Chemistry C, 2015).", "Crystals usually soften as they warm, so a modulus that is measured at room temperature tends to lie below the true one at 0 K.", "Measured on In2O3 (phase not stated): Young's modulus 160.03 GPa (film, 298 K, crystallised by plasma bombardment at -800 V bias, on glass, 30 nm indentation depth, nanoindentation).", "Measured: bulk modulus 215.1 GPa (hexagonal).", "Measured: density 7.3115 g/cm³ (α, corundum).", "Measured: density 7.31 g/cm³ (rhombohedral)."], "structure": {"cell": {"a": 5.508, "c": 14.559}, "sites": [["In", "12c", 0, 0, 0.1429], ["O", "18e", 0.2966, 0, 0.25]], "relaxed_in": "r²SCAN", "starting_structure": "a measured one from the Crystallography Open Database"}, "ground_state": {"method": "r²SCAN", "program": "dft", "energy_above_hull_meV_per_atom": 21, "magnetic_order": "none"}, "notes_on_the_results": {"notes": ["The remaining notes are on the crystal's structure and ground state.", "The crystal lies 21 meV per atom above another structure of this formula, a measured one (COD 2310009) in space group Ia-3."]}, "run_times": {"this_property": ["r²SCAN relaxation in a fixed cell for the elastic constants, 4 runs (10 atoms, 162 k-points): from 9 s (4 steps) to 24 s (5 steps) on 16 vCPUs (AMD EPYC), summing to 60 s."]}}